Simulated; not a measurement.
{"material": "amorphous Zn₆₇In₃₃ oxide", "nominal_atomic_percent": {"In": 15.24, "O": 53.81, "Zn": 30.95}, "how_its_cells_were_made": "The learned potential PET-MAD-S 1.6 cooled 6 melts of about 102 atoms (starting temperature 2700 to 3300 K) at 59 to 73 K/ps, with its pressure corrected to DFT's, to 45% of their starting temperature, and then to 300 K in a few ps. VASP, in r²SCAN+rVV10 without spin, then relaxed each glass's atoms and volume at 0 K. Springs kept the hot anions from pairing. So fast a quench leaves more disorder than a real glass has, and the composition may really crystallise or unmix.", "cell": "Number 5 of 6. One cell's values scatter about the glass's.", "atoms_in_the_cell": {"In": 16, "O": 56, "Zn": 32}, "structure": {"method": "A learned potential's quench, last relaxed in r²SCAN+rVV10 by our DFT code.", "cubic_cell_side_angstrom": 10.921, "positions_angstrom": {"In": [[10.31, 8.87, 3.03], [4.73, 1.07, 8.83], [7.46, 1.4, 10.49], [5.08, 1.18, 4.09], [10.03, 9.77, 10.68], [7.84, 8.61, 5.45], [4.65, 9.11, 6.58], [3.17, 9.19, 9.28], [9.82, 6.58, 0.6], [5.6, 6.42, 7.94], [0.43, 9.36, 6.75], [0.16, 0.93, 1.98], [5.49, 6.13, 4.3], [10.24, 1.27, 7.97], [1.47, 4.06, 0.69], [2.45, 3.08, 4.35]], "O": [[10.75, 2.97, 9.05], [4.61, 7.0, 6.05], [3.24, 7.82, 2.6], [1.18, 5.31, 9.15], [6.58, 4.54, 7.57], [6.36, 8.14, 3.79], [3.54, 9.49, 4.88], [7.87, 3.48, 10.81], [0.32, 10.75, 9.21], [1.57, 6.47, 5.19], [1.51, 3.63, 6.19], [2.09, 4.4, 2.75], [9.55, 0.04, 3.31], [3.35, 4.68, 0.21], [0.13, 7.89, 10.41], [8.37, 9.11, 9.34], [10.46, 4.55, 0.8], [9.73, 4.98, 6.88], [9.39, 2.08, 6.12], [8.91, 5.95, 9.6], [6.65, 1.04, 1.48], [2.74, 2.11, 8.65], [0.82, 9.34, 4.58], [3.42, 10.83, 10.51], [6.54, 9.93, 6.41], [3.67, 10.58, 7.68], [8.1, 6.17, 1.77], [2.05, 8.33, 7.78], [5.93, 5.62, 10.07], [4.28, 2.73, 2.83], [5.07, 8.31, 8.64], [0.77, 0.51, 6.52], [0.63, 9.88, 1.45], [7.43, 7.15, 6.99], [5.36, 5.76, 2.16], [4.15, 4.47, 5.12], [6.11, 10.79, 9.9], [3.04, 7.63, 10.72], [3.79, 5.15, 8.13], [7.2, 5.08, 4.61], [1.02, 1.49, 3.78], [8.97, 8.71, 1.34], [5.28, 2.45, 10.34], [4.42, 10.82, 2.57], [7.03, 1.34, 4.5], [3.37, 1.4, 5.2], [5.83, 8.57, 0.81], [9.27, 7.55, 4.39], [9.46, 1.0, 0.45], [1.25, 2.04, 0.62], [5.63, 1.92, 7.09], [10.41, 7.59, 7.3], [9.29, 10.05, 6.35], [10.29, 4.86, 4.21], [0.36, 7.11, 2.19], [8.18, 1.18, 8.46]], "Zn": [[2.33, 8.01, 4.35], [4.66, 4.13, 9.73], [6.51, 8.85, 9.91], [0.76, 7.21, 8.73], [2.96, 5.65, 6.26], [3.95, 4.53, 2.17], [6.83, 5.1, 0.85], [10.21, 4.8, 8.72], [2.13, 10.87, 4.43], [1.73, 3.68, 8.14], [5.16, 3.61, 6.49], [9.82, 2.93, 10.85], [10.53, 6.43, 5.71], [2.91, 6.05, 9.69], [8.79, 7.46, 8.37], [7.3, 8.02, 2.02], [10.17, 0.63, 5.06], [7.45, 1.69, 6.41], [10.49, 3.61, 5.68], [1.78, 0.96, 10.04], [4.66, 9.06, 3.29], [7.87, 0.77, 2.86], [2.55, 1.13, 6.95], [7.85, 10.28, 7.83], [5.07, 10.44, 0.77], [7.5, 4.57, 9.27], [1.7, 8.2, 1.17], [8.69, 5.65, 3.53], [0.88, 5.74, 3.4], [4.46, 7.2, 1.12], [4.96, 2.05, 1.24], [7.94, 5.26, 6.34]]}}, "density": {"method": "The volume that VASP's r²SCAN+rVV10 gave after the learned potential's quench.", "known_error": "It was 4% from the measured density (root mean square) in 45 oxide glasses and dense films.", "g_per_cm3": 6.15}, "thermal_conductivity": {"method": "Calculated by the harmonic theory of Allen and Feldman, in r²SCAN+rVV10 without spin, by our plane-wave PAW DFT code. That relaxed the cell's atoms again at its volume, to 0.003 eV/Å, and found its force constants by perturbation theory, at 500 eV and Γ. They were interpolated to 4×4×4 wavevectors, with the long-ranged forces of the Born charges. A mode's diffusivity sums its couplings to the others by the heat flux, and we gave that sum's delta function a Gaussian's standard deviation of 0.88 meV, which is four spacings of the lower half of the modes. The modes have Bose–Einstein statistics, and the structure is frozen at every temperature. Anharmonicity, the long free paths of sound waves, any electrons' heat and a film's interfaces are left out.", "known_error": "It usually reads low, and it failed its check on films. For about 55 bulk oxide glasses at room temperature, it gave a median 0.8 of the measured value, and 0.65 to 1.1 for eight in ten. About a quarter of those were measured as diffusivities, which we multiplied by our own heat capacities. For 19 oxide and nitride films the median was 0.8 too, but that range was 0.5 to 1.6, and it predicted the changes between one laboratory's films no better than assuming none. In–Zn and In–Ga–Zn oxides read 0.45 to 0.75, and no oxide of Hf or Zr could be checked. Other temperatures are nearly unchecked, and the cold values can be much lower still, as Si₃N₄'s was at 100 K.", "at_300_k_w_per_m_k": 0.776, "along_x_y_and_z_at_300_k_w_per_m_k": [0.812, 0.732, 0.785], "by_temperature_w_per_m_k": {"100 K": 0.463, "150 K": 0.592, "200 K": 0.678, "250 K": 0.737, "300 K": 0.776, "400 K": 0.823, "500 K": 0.848, "600 K": 0.863}}, "dielectric_response": {"method": "Perturbation theory in r²SCAN+rVV10 by our DFT code, on a shifted 2×2×2 mesh, with the ions' part from the harmonic modes at Γ. One soft mode can dominate that part in a cell.", "known_error": "These weren't themselves checked against measurements. In 356 oxide cells both constants were a median 2% above those of a method in VASP, whose static constant erred by about 25% against measured oxides. That one was 1.6 to 1.8 times too high for five of nine films with much La or Zr, and only 0.4 to 0.6 of the four highest measured constants, those of Nb₂O₅, SrTa₂O₆, LaLuO₃ and a bismuth borate.", "electronic_dielectric_constant": 4.5, "static_dielectric_constant": 18.2, "mean_born_charges_e": {"In": 3.18, "O": -2.12, "Zn": 2.12}}, "run_times": ["r²SCAN+rVV10 relaxation, perturbation theory with a field and Allen–Feldman sums in our DFT code (104 atoms): 862 s on 16 vCPUs (AMD EPYC)."]}